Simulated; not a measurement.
{"series": "The ions of WO2X, in the gas", "what_changes": "the ligand X", "about": "These values are gathered from the members' own records, and the series may have further members that aren't given here. A pair of members is compared in the methods that have both. The methods disagree on it if two put it in opposite orders, each by more than any stated margin, and it's otherwise too close to tell if one is within that margin. Signs are counted likewise. A percentage is null where the mean size is within the margin. Agreement between methods doesn't show that they're right.", "quantities": [{"quantity": "the vertical ionisation energy, in eV", "methods_and_checks": ["Single points in PySCF, in a triple-zeta basis with diffuse functions (quadruple zeta for CCSD(T)), on ωB97X-D3(BJ) structures, with a shared spin–orbit shift and, unless the value is vertical, zero-point energy. A member may never have been made. The check that follows covers only the members that are marked as within it. On 24 measured vertical ionisation energies of transition metals' compounds (d⁰ and d¹⁰ halides and oxides, metallocenes and two carbonyls), ωB97M-V is off by a mean of 0.22 eV (2.3%), which passes the limit of 5% that was set beforehand, as do its trends."], "members": [{"member": "WO2H (X = H)", "ωB97M-V": 9.58, "PBE0-D3(BJ)": 9.56, "r²SCAN-D4": 9.54, "B2GP-PLYP-D3(BJ)": 9.23, "CCSD(T)": 9.3}, {"member": "WO2Me (X = Me)", "ωB97M-V": 9.21, "PBE0-D3(BJ)": 9.16, "r²SCAN-D4": 9.12, "B2GP-PLYP-D3(BJ)": 8.88, "CCSD(T)": 8.98}, {"member": "WO2F (X = F)", "ωB97M-V": 10.41, "PBE0-D3(BJ)": 10.42, "r²SCAN-D4": 10.36, "B2GP-PLYP-D3(BJ)": 10.12, "CCSD(T)": 10.21}, {"member": "WO2Cl (X = Cl)", "ωB97M-V": 10.11, "PBE0-D3(BJ)": 10.09, "r²SCAN-D4": 10.03, "B2GP-PLYP-D3(BJ)": 9.8, "CCSD(T)": 9.92}, {"member": "WO2Br (X = Br)", "ωB97M-V": 9.96, "PBE0-D3(BJ)": 9.91, "r²SCAN-D4": 9.85, "B2GP-PLYP-D3(BJ)": 9.62, "CCSD(T)": 9.75}, {"member": "WO2I (X = I)", "ωB97M-V": 9.66, "PBE0-D3(BJ)": 9.58, "r²SCAN-D4": 9.52, "B2GP-PLYP-D3(BJ)": 9.27, "CCSD(T)": 9.4}, {"member": "WO2(NH2) (X = NH2, amido)", "ωB97M-V": 9.32, "PBE0-D3(BJ)": 9.29, "r²SCAN-D4": 9.24, "B2GP-PLYP-D3(BJ)": 9.02, "CCSD(T)": 9.12}, {"member": "WO2(NMe2) (X = NMe2, dimethylamido)", "ωB97M-V": 8.8, "PBE0-D3(BJ)": 8.73, "r²SCAN-D4": 8.67, "B2GP-PLYP-D3(BJ)": 8.49, "CCSD(T)": 8.59}, {"member": "WO2(OH) (X = OH, hydroxo)", "ωB97M-V": 9.79, "PBE0-D3(BJ)": 9.78, "r²SCAN-D4": 9.71, "B2GP-PLYP-D3(BJ)": 9.5, "CCSD(T)": 9.6}, {"member": "WO2(OMe) (X = OMe, methoxo)", "ωB97M-V": 9.42, "PBE0-D3(BJ)": 9.37, "r²SCAN-D4": 9.3, "B2GP-PLYP-D3(BJ)": 9.1, "CCSD(T)": 9.22}], "agreement": {"margin": 0.05, "all methods": {"on_each_member's_sign": {"agree": 10, "disagree": 0}, "on_each_pair's_order": {"agree": 44, "disagree": 0, "too_close_to_tell": 1}}, "PBE0-D3(BJ) against ωB97M-V": {"on_each_member's_sign": {"agree": 10, "disagree": 0}, "on_each_pair's_order": {"agree": 44, "disagree": 0, "too_close_to_tell": 1}, "mean_difference": -0.037, "mean_absolute_difference_as_percent_of_the_mean_size": 0.4, "mean_absolute_difference_in_changes_between_members_as_percent_of_their_mean_size": 5.9}, "r²SCAN-D4 against ωB97M-V": {"on_each_member's_sign": {"agree": 10, "disagree": 0}, "on_each_pair's_order": {"agree": 44, "disagree": 0, "too_close_to_tell": 1}, "mean_difference": -0.092, "mean_absolute_difference_as_percent_of_the_mean_size": 1.0, "mean_absolute_difference_in_changes_between_members_as_percent_of_their_mean_size": 7.0}, "B2GP-PLYP-D3(BJ) against ωB97M-V": {"on_each_member's_sign": {"agree": 10, "disagree": 0}, "on_each_pair's_order": {"agree": 44, "disagree": 0, "too_close_to_tell": 1}, "mean_difference": -0.323, "mean_absolute_difference_as_percent_of_the_mean_size": 3.4, "mean_absolute_difference_in_changes_between_members_as_percent_of_their_mean_size": 6.3}, "CCSD(T) against ωB97M-V": {"on_each_member's_sign": {"agree": 10, "disagree": 0}, "on_each_pair's_order": {"agree": 45, "disagree": 0}, "mean_difference": -0.217, "mean_absolute_difference_as_percent_of_the_mean_size": 2.3, "mean_absolute_difference_in_changes_between_members_as_percent_of_their_mean_size": 5.9}}}, {"quantity": "the adiabatic ionisation energy, in eV", "methods_and_checks": ["Single points in PySCF, in a triple-zeta basis with diffuse functions (quadruple zeta for CCSD(T)), on ωB97X-D3(BJ) structures, with a shared spin–orbit shift and, unless the value is vertical, zero-point energy. A member may never have been made. Each ion has the lowest form that any start reached. Other isomers weren't searched for, and may lie lower. The check that follows covers only the members that are marked as within it. On 23 measured adiabatic ionisation energies of transition metals' compounds (small oxides, carbonyls, Cp compounds and three monofluorides), ωB97M-V is off by a mean of 0.22 eV (2.9%), which passes the limit of 5% that was set beforehand, as do its trends."], "members": [{"member": "WO2H (X = H)", "ωB97M-V": 9.09, "PBE0-D3(BJ)": 9.02, "r²SCAN-D4": 9.02, "B2GP-PLYP-D3(BJ)": 8.77, "CCSD(T)": 8.86}, {"member": "WO2Me (X = Me)", "ωB97M-V": 8.72, "PBE0-D3(BJ)": 8.61, "r²SCAN-D4": 8.58, "B2GP-PLYP-D3(BJ)": 8.39, "CCSD(T)": 8.51}, {"member": "WO2F (X = F)", "ωB97M-V": 9.87, "PBE0-D3(BJ)": 9.8, "r²SCAN-D4": 9.72, "B2GP-PLYP-D3(BJ)": 9.58, "CCSD(T)": 9.72}, {"member": "WO2Cl (X = Cl)", "ωB97M-V": 9.59, "PBE0-D3(BJ)": 9.48, "r²SCAN-D4": 9.42, "B2GP-PLYP-D3(BJ)": 9.27, "CCSD(T)": 9.43}, {"member": "WO2Br (X = Br)", "ωB97M-V": 9.45, "PBE0-D3(BJ)": 9.32, "r²SCAN-D4": 9.27, "B2GP-PLYP-D3(BJ)": 9.1, "CCSD(T)": 9.28}, {"member": "WO2I (X = I)", "ωB97M-V": 9.23, "PBE0-D3(BJ)": 9.07, "r²SCAN-D4": 9.02, "B2GP-PLYP-D3(BJ)": 8.84, "CCSD(T)": 9.01}, {"member": "WO2(NH2) (X = NH2, amido)", "ωB97M-V": 8.76, "PBE0-D3(BJ)": 8.64, "r²SCAN-D4": 8.58, "B2GP-PLYP-D3(BJ)": 8.44, "CCSD(T)": 8.58}, {"member": "WO2(NMe2) (X = NMe2, dimethylamido)", "ωB97M-V": 8.24, "PBE0-D3(BJ)": 8.09, "r²SCAN-D4": 8.02, "B2GP-PLYP-D3(BJ)": 7.86, "CCSD(T)": 8.03}, {"member": "WO2(OH) (X = OH, hydroxo)", "ωB97M-V": 9.21, "PBE0-D3(BJ)": 9.11, "r²SCAN-D4": 9.05, "B2GP-PLYP-D3(BJ)": 8.91, "CCSD(T)": 9.06}, {"member": "WO2(OMe) (X = OMe, methoxo)", "ωB97M-V": 8.85, "PBE0-D3(BJ)": 8.72, "r²SCAN-D4": 8.64, "B2GP-PLYP-D3(BJ)": 8.5, "CCSD(T)": 8.67}], "agreement": {"margin": 0.05, "all methods": {"on_each_member's_sign": {"agree": 10, "disagree": 0}, "on_each_pair's_order": {"agree": 41, "disagree": 0, "too_close_to_tell": 4}}, "PBE0-D3(BJ) against ωB97M-V": {"on_each_member's_sign": {"agree": 10, "disagree": 0}, "on_each_pair's_order": {"agree": 42, "disagree": 0, "too_close_to_tell": 3}, "mean_difference": -0.115, "mean_absolute_difference_as_percent_of_the_mean_size": 1.3, "mean_absolute_difference_in_changes_between_members_as_percent_of_their_mean_size": 6.2}, "r²SCAN-D4 against ωB97M-V": {"on_each_member's_sign": {"agree": 10, "disagree": 0}, "on_each_pair's_order": {"agree": 41, "disagree": 0, "too_close_to_tell": 4}, "mean_difference": -0.169, "mean_absolute_difference_as_percent_of_the_mean_size": 1.9, "mean_absolute_difference_in_changes_between_members_as_percent_of_their_mean_size": 8.7}, "B2GP-PLYP-D3(BJ) against ωB97M-V": {"on_each_member's_sign": {"agree": 10, "disagree": 0}, "on_each_pair's_order": {"agree": 43, "disagree": 0, "too_close_to_tell": 2}, "mean_difference": -0.335, "mean_absolute_difference_as_percent_of_the_mean_size": 3.7, "mean_absolute_difference_in_changes_between_members_as_percent_of_their_mean_size": 6.7}, "CCSD(T) against ωB97M-V": {"on_each_member's_sign": {"agree": 10, "disagree": 0}, "on_each_pair's_order": {"agree": 43, "disagree": 0, "too_close_to_tell": 2}, "mean_difference": -0.186, "mean_absolute_difference_as_percent_of_the_mean_size": 2.0, "mean_absolute_difference_in_changes_between_members_as_percent_of_their_mean_size": 6.2}}}, {"quantity": "the adiabatic electron affinity, in eV", "methods_and_checks": ["Single points in PySCF, in a triple-zeta basis with diffuse functions (quadruple zeta for CCSD(T)), on ωB97X-D3(BJ) structures, with a shared spin–orbit shift and, unless the value is vertical, zero-point energy. A member may never have been made. Each ion has the lowest form that any start reached. Other isomers weren't searched for, and may lie lower. The check that follows covers only the members that are marked as within it. On 36 measured adiabatic electron affinities of transition metals' compounds (mostly oxides and carbonyls, with only two halides), ωB97M-V is off by a mean of 0.20 eV (9.8%), which passes the limit of 12% that was set beforehand, as do its trends."], "members": [{"member": "WO2H (X = H)", "note": "The methods disagree on the spin of WO2H⁻: the triplet is lower in PBE0-D3(BJ), by up to 0.04 eV. The relaxed WO2H⁻ is taken as the singlet in every method. In ωB97M-V, WO2H⁻ is a mixture of spins (⟨S²⟩ is 0.55, against 0.00 for a pure singlet), and no energy is corrected for that.", "ωB97M-V": 2.2, "PBE0-D3(BJ)": 2.05, "r²SCAN-D4": 2.05, "B2GP-PLYP-D3(BJ)": 1.95, "CCSD(T)": 2.09}, {"member": "WO2Me (X = Me)", "ωB97M-V": 1.99, "PBE0-D3(BJ)": 1.79, "r²SCAN-D4": 1.7, "B2GP-PLYP-D3(BJ)": 1.86, "CCSD(T)": 2.0}, {"member": "WO2F (X = F)", "ωB97M-V": 2.6, "PBE0-D3(BJ)": 2.42, "r²SCAN-D4": 2.32, "B2GP-PLYP-D3(BJ)": 2.49, "CCSD(T)": 2.59}, {"member": "WO2Cl (X = Cl)", "ωB97M-V": 2.63, "PBE0-D3(BJ)": 2.44, "r²SCAN-D4": 2.35, "B2GP-PLYP-D3(BJ)": 2.52, "CCSD(T)": 2.62}, {"member": "WO2Br (X = Br)", "ωB97M-V": 2.63, "PBE0-D3(BJ)": 2.44, "r²SCAN-D4": 2.35, "B2GP-PLYP-D3(BJ)": 2.51, "CCSD(T)": 2.62}, {"member": "WO2I (X = I)", "note": "In ωB97M-V, WO2I⁻ is a mixture of spins (⟨S²⟩ is 0.21, against 0.00 for a pure singlet), and no energy is corrected for that.", "ωB97M-V": 2.66, "PBE0-D3(BJ)": 2.48, "r²SCAN-D4": 2.43, "B2GP-PLYP-D3(BJ)": 2.4, "CCSD(T)": 2.62}, {"member": "WO2(NH2) (X = NH2, amido)", "ωB97M-V": 1.89, "PBE0-D3(BJ)": 1.72, "r²SCAN-D4": 1.63, "B2GP-PLYP-D3(BJ)": 1.8, "CCSD(T)": 1.91}, {"member": "WO2(NMe2) (X = NMe2, dimethylamido)", "ωB97M-V": 1.8, "PBE0-D3(BJ)": 1.62, "r²SCAN-D4": 1.55, "B2GP-PLYP-D3(BJ)": 1.69, "CCSD(T)": 1.8}, {"member": "WO2(OH) (X = OH, hydroxo)", "ωB97M-V": 2.21, "PBE0-D3(BJ)": 2.04, "r²SCAN-D4": 1.95, "B2GP-PLYP-D3(BJ)": 2.11, "CCSD(T)": 2.22}, {"member": "WO2(OMe) (X = OMe, methoxo)", "ωB97M-V": 2.1, "PBE0-D3(BJ)": 1.92, "r²SCAN-D4": 1.84, "B2GP-PLYP-D3(BJ)": 1.98, "CCSD(T)": 2.1}], "agreement": {"margin": 0.05, "all methods": {"on_each_member's_sign": {"agree": 10, "disagree": 0}, "on_each_pair's_order": {"agree": 37, "disagree": 4, "too_close_to_tell": 4}}, "PBE0-D3(BJ) against ωB97M-V": {"on_each_member's_sign": {"agree": 10, "disagree": 0}, "on_each_pair's_order": {"agree": 39, "disagree": 0, "too_close_to_tell": 6}, "mean_difference": -0.179, "mean_absolute_difference_as_percent_of_the_mean_size": 7.9, "mean_absolute_difference_in_changes_between_members_as_percent_of_their_mean_size": 3.9}, "r²SCAN-D4 against ωB97M-V": {"on_each_member's_sign": {"agree": 10, "disagree": 0}, "on_each_pair's_order": {"agree": 39, "disagree": 0, "too_close_to_tell": 6}, "mean_difference": -0.254, "mean_absolute_difference_as_percent_of_the_mean_size": 11.2, "mean_absolute_difference_in_changes_between_members_as_percent_of_their_mean_size": 10.3}, "B2GP-PLYP-D3(BJ) against ωB97M-V": {"on_each_member's_sign": {"agree": 10, "disagree": 0}, "on_each_pair's_order": {"agree": 37, "disagree": 1, "too_close_to_tell": 7}, "mean_difference": -0.14, "mean_absolute_difference_as_percent_of_the_mean_size": 6.2, "mean_absolute_difference_in_changes_between_members_as_percent_of_their_mean_size": 15.4}, "CCSD(T) against ωB97M-V": {"on_each_member's_sign": {"agree": 10, "disagree": 0}, "on_each_pair's_order": {"agree": 37, "disagree": 0, "too_close_to_tell": 8}, "mean_difference": -0.014, "mean_absolute_difference_as_percent_of_the_mean_size": 1.0, "mean_absolute_difference_in_changes_between_members_as_percent_of_their_mean_size": 9.4}}}, {"quantity": "the peak of the total cross section for ionisation by electrons, in Å²", "methods_and_checks": ["The binary-encounter-Bethe (BEB) model, on PySCF's Hartree–Fock orbitals with its threshold moved to DFT's ionisation energy, or on G₀W₀'s levels from ωB97X-D3(BJ). Both have core potentials beyond Ne. On 1 measured peak cross section of a transition metal's compound, BEB on Hartree–Fock's levels is off by 0.30 Å² (2.0%), but that is too few to judge."], "members": [{"member": "WO2H (X = H)", "BEB on Hartree–Fock's levels": 7.09, "BEB on G₀W₀'s levels": 8.3}, {"member": "WO2Me (X = Me)", "BEB on Hartree–Fock's levels": 9.45, "BEB on G₀W₀'s levels": 11.1}, {"member": "WO2F (X = F)", "BEB on Hartree–Fock's levels": 7.17, "BEB on G₀W₀'s levels": 8.56}, {"member": "WO2Cl (X = Cl)", "BEB on Hartree–Fock's levels": 9.06, "BEB on G₀W₀'s levels": 10.6}, {"member": "WO2Br (X = Br)", "BEB on Hartree–Fock's levels": 9.77, "BEB on G₀W₀'s levels": 11.3}, {"member": "WO2I (X = I)", "BEB on Hartree–Fock's levels": 10.8, "BEB on G₀W₀'s levels": 12.5}, {"member": "WO2(NH2) (X = NH2, amido)", "BEB on Hartree–Fock's levels": 8.96, "BEB on G₀W₀'s levels": 10.6}, {"member": "WO2(NMe2) (X = NMe2, dimethylamido)", "BEB on Hartree–Fock's levels": 13.5, "BEB on G₀W₀'s levels": 16.0}, {"member": "WO2(OH) (X = OH, hydroxo)", "BEB on Hartree–Fock's levels": 8.13, "BEB on G₀W₀'s levels": 9.72}, {"member": "WO2(OMe) (X = OMe, methoxo)", "BEB on Hartree–Fock's levels": 10.4, "BEB on G₀W₀'s levels": 12.4}], "agreement": {"BEB on G₀W₀'s levels against BEB on Hartree–Fock's levels": {"on_each_member's_sign": {"agree": 10, "disagree": 0}, "on_each_pair's_order": {"agree": 44, "disagree": 0, "too_close_to_tell": 1}, "mean_difference": 1.68, "mean_absolute_difference_as_percent_of_the_mean_size": 17.8, "mean_absolute_difference_in_changes_between_members_as_percent_of_their_mean_size": 17.6}}}, {"quantity": "the mean static electronic polarisability, in Å³", "methods_and_checks": ["ωB97M-V without its VV10 term, in PySCF, with all electrons in x2c-TZVPPall and diffuse functions. The polarisability is the electronic part alone, from the dipole in small static fields. The check that follows covers only the members that are marked as within it. On 16 measured polarisabilities (of hydrides, halides, three metallocenes and OsO4), ωB97M-V is off by a mean of 0.31 Å³ (3.6%), which passes the limit of 6% that was set beforehand, as do its trends."], "members": [{"member": "WO2H (X = H)", "ωB97M-V": 6.97}, {"member": "WO2Me (X = Me)", "ωB97M-V": 8.78}, {"member": "WO2F (X = F)", "ωB97M-V": 6.41}, {"member": "WO2Cl (X = Cl)", "ωB97M-V": 8.52}, {"member": "WO2Br (X = Br)", "ωB97M-V": 9.62}, {"member": "WO2I (X = I)", "ωB97M-V": 11.6}, {"member": "WO2(NH2) (X = NH2, amido)", "ωB97M-V": 8.07}, {"member": "WO2(NMe2) (X = NMe2, dimethylamido)", "ωB97M-V": 12.0}, {"member": "WO2(OH) (X = OH, hydroxo)", "ωB97M-V": 7.19}, {"member": "WO2(OMe) (X = OMe, methoxo)", "ωB97M-V": 9.3}]}]}